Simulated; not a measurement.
{"formula": "Ca2YNbO6", "space_group": "Pc", "property": "electric field gradients and quadrupole couplings", "method": {"name": "r²SCAN", "program": "dft", "known_error": "In our tests on 74 crystals, 83 quadrupole couplings of various elements lay typically 10% from the measured ones, and within 25% four times in five, though small ones can be far off."}, "notes": ["The gradients are for atoms at rest. Vzz is the tensor's principal value of largest size. A coupling is the size of eQVzz/h, for the isotope's tabulated quadrupole moment Q (Stone, IAEA, INDC(NDS)-0833, 2021). A site's number counts its element's sites in the structure's order.", "The remaining notes are on the crystal's structure and ground state.", "In a wide-gap oxide of Ti, V, Nb, Ta, Mo or W, the gap in r²SCAN is typically 0 to 15% below the measured edge of absorption, by our tests."], "caution": "Some of these results are doubtful; see the notes after them.", "values": {"sites": {"Ca1": {"Vzz_1e21_V_per_m2": -3.55, "asymmetry": 0.4, "isotope": "43Ca", "quadrupole_coupling_size_MHz": 3.5, "highest_NQR_line_MHz": 0.738}, "Ca2": {"Vzz_1e21_V_per_m2": -2.14, "asymmetry": 0.68, "isotope": "43Ca", "quadrupole_coupling_size_MHz": 2.12, "highest_NQR_line_MHz": 0.431}, "Y": {"Vzz_1e21_V_per_m2": 9.98, "asymmetry": 0.63}, "Nb": {"Vzz_1e21_V_per_m2": -3.86, "asymmetry": 0.68, "Vzz_axis": "at 17° to its shortest bond (to O)", "isotope": "93Nb", "quadrupole_coupling_size_MHz": 29.9, "highest_NQR_line_MHz": 4.79}, "O1": {"Vzz_1e21_V_per_m2": -1.39, "asymmetry": 0.85, "isotope": "17O", "quadrupole_coupling_size_MHz": 0.862, "highest_NQR_line_MHz": 0.234}, "O2": {"Vzz_1e21_V_per_m2": 2.05, "asymmetry": 0.26, "isotope": "17O", "quadrupole_coupling_size_MHz": 1.27, "highest_NQR_line_MHz": 0.376}, "O3": {"Vzz_1e21_V_per_m2": 2.05, "asymmetry": 0.48, "isotope": "17O", "quadrupole_coupling_size_MHz": 1.27, "highest_NQR_line_MHz": 0.365}, "O4": {"Vzz_1e21_V_per_m2": -1.2, "asymmetry": 0.45, "isotope": "17O", "quadrupole_coupling_size_MHz": 0.74, "highest_NQR_line_MHz": 0.214}, "O5": {"Vzz_1e21_V_per_m2": 0.8, "asymmetry": 0.61, "isotope": "17O", "quadrupole_coupling_size_MHz": 0.497, "highest_NQR_line_MHz": 0.14}, "O6": {"Vzz_1e21_V_per_m2": 0.53, "asymmetry": 0.48, "isotope": "17O", "quadrupole_coupling_size_MHz": 0.328, "highest_NQR_line_MHz": 0.095}}}, "structure": {"cell": {"a": 5.54, "b": 5.837, "c": 9.735, "beta": 124.07}, "sites": [["Ca", "2a", 0, 0.1966, 0], ["Ca", "2a", 0.2326, 0.2496, 0.7476], ["Y", "2a", 0.4554, 0.3074, 0.4831], ["Nb", "2a", 0.7357, 0.2421, 0.2506], ["O", "2a", 0.0032, 0.4867, 0.8366], ["O", "2a", 0.0937, 0.067, 0.3165], ["O", "2a", 0.3945, 0.4101, 0.2111], ["O", "2a", 0.515, 0.0568, 0.6774], ["O", "2a", 0.6236, 0.3193, 0.0247], ["O", "2a", 0.8294, 0.1813, 0.4822]], "relaxed_in": "r²SCAN", "starting_structure": "a guess, made by putting other elements into another crystal's structure, and relaxing or resizing it with learned potentials"}, "ground_state": {"method": "r²SCAN", "program": "dft", "energy_above_hull_meV_per_atom": 21, "magnetic_order": "none"}, "notes_on_the_results": {"notes": ["By Löwdin's projections, Nb's d orbitals hold 3.05 electrons, and dxy + dx²−y² − (dxz + dyz)/2 − dz² is −0.02, with z along the axis of Vzz. These counts move charge from anions to cations, so they compare only between sites with like neighbours, and to about 0.03 electron. A positive imbalance makes Vzz more positive, but uneven p orbitals, which aren't counted, often outweigh it.", "Where the asymmetry is near 1, Vzz's sign and axis say little.", "The remaining notes are on the crystal's structure and ground state.", "Another structure of this formula, one from the Materials Project in space group P2_1/c, lies 11 meV per atom below the crystal."]}, "run_times": {"this_property": ["r²SCAN single point with electric field gradients (20 atoms, 150 k-points): 13 s on 16 vCPUs (AMD EPYC).", "r²SCAN single point (20 atoms, 150 k-points): 19 s on 16 vCPUs (AMD EPYC).", "Together these used 8.5 vCPU-minutes."]}}